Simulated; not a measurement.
{"formula": "Cu2V2O7", "space_group": "C2/c", "property": "core-level shift in X-ray photoemission", "of": {"line": "Cu 2p", "reference": "copper, in space group 225"}, "method": {"name": "r²SCAN without spin–orbit coupling, with a core electron lifted to the lowest empty level on one atom in a supercell of 88 atoms, and the valence electrons relaxed (ΔSCF). Our own script subtracts the reference crystal's result", "program": "VASP 6.6.1, with our DFT code and pydefect 0.10.1 for a charged supercell's images", "known_error": "Our only tests on magnets were ten lines of Fe, Co, Ni, NiO, Co₃Sn₂S₂, CuBi₂O₄ and VN (to which r²SCAN gives moments), of which divalent Cu's lay 1.9 eV below the measured one with the electron lifted as here, and the others from 0.7 below to 0.4 above, while in ionic oxides without moments most lines were about 1 eV too high."}, "notes": ["Counted from the valence band's top, as the known error's measurements of such crystals are too, a shift tells as much of that top as of the atom's charge. Counted from the Fermi level, as most spectra are, the line would lie higher by up to that top's real distance from the conduction band. The top is r²SCAN's, whose error differs between kinds of state, so a small shift between two crystals with unlike tops may be the functional's.", "A positive shift is a higher binding energy than the reference's. The initial-state part is from the level's depth in the ground state, and the screening part is positive where the hole is screened less well than in the reference. Satellites, vibrations and surfaces are left out.", "The reference was calculated at its measured structure.", "The remaining notes are on the crystal's structure and ground state.", "r²SCAN can choose the wrong magnetic order, or give one to a crystal that really has none."], "caution": "Some of these results are doubtful; see the notes after them.", "values": {"binding_energy_from_the_valence_band_top_eV": 930.76, "binding_energy_shift_eV": -1.94, "initial_state_part_eV": -0.76, "screening_part_eV": -1.18, "counted_from": "the valence band's top", "reference_counted_from": "the Fermi level"}, "structure": {"cell": {"a": 7.75, "b": 7.95, "c": 10.088, "beta": 109.86}, "sites": [["Cu", "8f", 0.1889, 0.0714, 0.4855], ["V", "8f", 0.221, 0.2797, 0.7861], ["O", "4e", 0, 0.6304, 0.25], ["O", "8f", 0.1237, 0.0903, 0.1023], ["O", "8f", 0.2256, 0.0951, 0.8628], ["O", "8f", 0.2395, 0.2511, 0.3731]], "relaxed_in": "r²SCAN", "starting_structure": "a measured one from the Crystallography Open Database"}, "ground_state": {"method": "r²SCAN", "program": "our DFT code", "energy_above_hull_meV_per_atom": 0, "magnetic_order": "antiferromagnetic"}, "notes_on_the_results": {"notes": ["Divalent Cu's line probably comes out about 2 eV too low, so even the shift's sign may be wrong.", "The spins were started in the crystal's antiferromagnetic order. The reference, copper, is calculated with no moments allowed, so any shift includes what the moments themselves do. The calculated moment on Cu, if it is real, would split the line into a multiplet. That is left out, since the level is averaged over both spins, so a spectrum's tallest peak may lie elsewhere. The hole changes its atom's valence moment from 0.7 to 0.0 μB. A real line then has satellites, and this is the energy of its best screened part.", "In r²SCAN, whose gaps are usually too narrow, the hole pulls an empty level down to the valence band, and electrons fall into it. That makes the energy less sure than usual. With the core electron taken out, the supercell's charge then spreads through that band, and a point charge's correction for its periodic images doesn't apply. So the energy is a neutral supercell's, in which the core electron stays, and which has no such correction. That stands for photoemission with the lowered level filled, since taking an electron from the valence band's top, far from the hole, costs nothing on this scale. If a real hole pulls such a level down too, its line has satellites, and this is the energy of its best screened part.", "The level's depth is from the crystal's own cell, and the screening part from two runs of the supercell with the same settings, with the hole and without. There the hole's atom is a species of its own, and the others may have softer PAW files. The neutral supercell was run beside a charged one, and is taken since its energy is lower than that one's with the correction. Its valence band's top is placed by a further run of the crystal's own cell, with the other atoms' PAW files.", "The remaining notes are on the crystal's structure and ground state.", "Without a U, the gap in r²SCAN of a compound with moments on an open d shell can be several times too narrow."]}, "run_times": {"this_property": ["Our DFT code, PBEsol+U DFPT permittivity and Born charges with their ground state (22 atoms, 72 k-points, further k-points of its own for the field's response, spin-polarised): 88 s on 16 vCPUs (AMD EPYC).", "pydefect, image-charge correction: 2 s on 4 vCPUs (AMD EPYC).", "Its runs, timed or not, include those on its reference."]}}